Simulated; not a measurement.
{"formula": "NaCrCl4", "space_group": "C2/c", "property": "refractive index and optical absorption", "method": {"name": "r²SCAN+U+rVV10 by independent particles, moved to HSE06's gap, without excitons, local fields, phonons or spin–orbit coupling", "program": "dft", "known_error": "We have no test on magnets, and in our tests on 54 other crystals with direct gaps over 1.2 eV, it missed the refractive index measured below the gap by 3% on average."}, "notes": ["In a magnet one shift for all transitions is crude, and those within an ion's own shell, which colour many such crystals, are missing.", "The onsets share the error of HSE06's gap. In our tests on 44 magnetic insulators of 3d metals, HSE06 missed the measured gap, mostly an edge of absorption, by 0.7 eV on average, and was usually too wide.", "Coordinates of k are in the reciprocal axes of the conventional cell.", "The remaining notes are on the crystal's structure and ground state.", "In our tests on five chlorides and bromides, the gap in r²SCAN with a U was up to 1.5 eV too narrow.", "r²SCAN+U+rVV10 can choose the wrong magnetic order, or give one to a crystal that really has none."], "caution": "The crystal's structure or ground state is in some doubt; see the notes after the results.", "structure": {"cell": {"a": 7.078, "b": 15.073, "c": 6.087, "beta": 119.2}, "sites": [["Na", "4e", 0, 0.203, 0.25], ["Cr", "4e", 0, 0.9401, 0.25], ["Cl", "8f", 0.2136, 0.0524, 0.1951], ["Cl", "8f", 0.2304, 0.167, 0.743]], "relaxed_in": "r²SCAN+U+rVV10 (U = 1 eV on Cr)", "starting_structure": "a calculated one from the Alexandria database"}, "values": {"refractive_index_at_long_wavelengths": 1.82, "electronic_permittivity": 3.3, "refractive_index_at_589_nm": 1.87, "refractive_index_at_589_nm_by_polarisation": {"at 45° from a": 1.83, "along b": 1.87, "at 16° from c": 1.9}, "birefringence_at_long_wavelengths": 0.059, "birefringence_at_589_nm": 0.07, "abbe_number": 22, "onset_of_direct_absorption_at_1_per_μm_eV": 3.85, "onset_above_band_gap_eV": 0.17, "onset_of_direct_absorption_at_10_per_μm_eV": 4.25, "direct_absorption_at_589_nm_per_μm": 0, "efficiency_of_an_ideal_solar_cell_0.5_μm_thick_by_direct_absorption_percent": 0.2}, "ground_state": {"method": "r²SCAN+U+rVV10", "program": "dft", "energy_above_hull_meV_per_atom": 52, "magnetic_order": "ferromagnetic", "kind_of_order_is_decided_in_this_method": false}, "notes_on_the_results": {"notes": ["Every transition is moved up by 1.18 eV, which makes the least direct gap 3.75 eV, as in HSE06. The band gap in HSE06 is 3.67 eV, and without phonons nothing is absorbed between the two.", "The transition across r²SCAN+U+rVV10's least direct gap, at the zone-boundary point k = (0, 1, 0), is weak: its Kane energy 2|p|²/m is 0.03 eV, as a mean over polarisations. The first transition at that point whose mean Kane energy is 1 eV or more lies 1.52 eV higher.", "Some polarisation reaches 1 per μm at 3.79 eV, and at 3.95 eV all of them do, a spread of 0.16 eV. The first polarisation lies at 54° from c and the last nearly perpendicular to the bc plane, 42° apart.", "Up to 11 eV, the mean ε₂, smoothed by 0.1 eV, has peaks of 1.5 at 4.6 eV, 4.6 at 5.7 eV, 3.0 at 7.2 eV and 1.5 at 8.8 eV.", "The remaining notes are on the crystal's structure and ground state.", "The magnetic order is undecided, since the lowest states are too close to rank with confidence.", "The gap depends on the order: in r²SCAN+U+rVV10 and on the same k-points, another state, with opposed spins and no net moment, has a gap that is 0.09 eV wider."]}, "run_times": {"this_property": ["HSE06 single point with band energies (12 atoms, 24 k-points, bands at 3 k-points, spin-polarised): 27 s on 16 vCPUs (AMD EPYC).", "r²SCAN+U+rVV10 single point with independent-particle optics (12 atoms, 160 k-points, 117 bands, k·p interpolation between the k-points, spin-polarised): 53 s on 16 vCPUs (AMD EPYC).", "r²SCAN+U+rVV10 single point with independent-particle optics (12 atoms, 160 k-points, 1 k-point for the optics, 34 empty bands, spin-polarised): 33 s on 16 vCPUs (AMD EPYC).", "Together these used 30 vCPU-minutes."]}}